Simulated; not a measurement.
{"formula": "Ni2Pt6Ga", "space_group": "C2/m", "property": "magnetic moments under pressure", "method": {"name": "r²SCAN, from cells of slightly less and more volume with the shape and atoms relaxed, at 0 K", "program": "dft", "known_error": "In our tests of r²SCAN on three strongly magnetic metals, the net moment's fall with pressure was within 12% of the measured one in two of them, but three times too small in YFe₂, and in 29 crystals whose d ln m/d ln V was 1 or more, another meta-GGA found no magnetic order in half, and typically differed by a factor of two in the rest."}, "notes": ["The values leave out spin–orbit coupling.", "The remaining notes are on the crystal's structure and ground state.", "r²SCAN can give a metal moments that are too large, or that the real one lacks, and can choose the wrong order."], "values": {"log_moment_slope_with_log_volume": 1.63, "hydrostatic_bulk_modulus_GPa": 225}, "structure": {"cell": {"a": 8.481, "b": 3.894, "c": 8.064, "beta": 105.42}, "sites": [["Ni", "4i", 0.3237, 0, 0.7689], ["Pt", "4i", 0.0057, 0, 0.3179], ["Pt", "4i", 0.3362, 0, 0.4466], ["Pt", "4i", 0.339, 0, 0.1004], ["Ga", "2a", 0, 0, 0]], "relaxed_in": "r²SCAN", "starting_structure": "a calculated one from the Alexandria database"}, "ground_state": {"method": "r²SCAN", "program": "dft", "energy_above_hull_meV_per_atom": 26, "magnetic_order": "ferromagnetic"}, "notes_on_the_results": {"notes": ["With 2% less and more volume (steps of 0.02 in ln V), and the shape and atoms relaxed, in the same magnetic order, the pressure changes by +4.75 and −4.26 GPa, which is a bulk modulus of 225 GPa. Each 1% of volume changes a by 0.38%, b by 0.31% and c by 0.32%, and the angles too.", "The integral of the spin density's size, which is 0.34 μB per atom, changes by −3.42% when squeezed and by +3.10% when stretched, so d ln m/d ln V is 1.63. The net moment changes by −0.095 and +0.086 μB per formula unit.", "The remaining notes are on the crystal's structure and ground state.", "Another structure of this formula, one from Alexandria in space group P4_2/mnm, lies 9 meV per atom below the crystal."]}, "run_times": {"this_property": ["r²SCAN relaxation in a fixed cell, 9 runs (9 atoms, 675 k-points, spin-polarised): from 17 s (1 step) to 76 s (4 steps) on 16 vCPUs, summing to 5.6 min."]}}